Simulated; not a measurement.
{"formula": "ScAuAl4Ge2", "space_group": "R-3m", "property": "relaxed structure and formation energy", "method": {"name": "r²SCAN", "program": "our DFT code", "known_error": "On alloys and other crystals with few anions or none in our tests, it missed measured formation enthalpies by 0.05 eV per atom and volumes by 1.5% on average. Its competing phases and elements may have used any of our builds. Put on one zero, their energies agreed within 0.13 meV per atom in nine of ten, but about one magnetic run in fifty ended in another state."}, "notes": ["A learned potential took the relaxation's first steps, and DFT finished it. No distortion of lower symmetry was looked for, except any that an order of spins or orbitals brings, so the crystal may be unstable against one.", "The values with spin–orbit coupling rest on a further run, with no atom moved. All the others leave it out. In our tests on six compounds, our DFT code and VASP differed by 0.01 eV per atom on average in the coupling's effect on the formation energy.", "The hull is built from a list of measured and predicted phases of these elements, in the same method. Most of those were relaxed by a learned potential and then loosely by DFT, which in a few left the potential's cell as it was.", "In our tests the cohesive energies of 22 transition metals missed by 0.4 eV per atom on average, and a compound carries its elements' errors in proportion.", "The states at the Fermi level are averaged over about 0.1 eV.", "A label such as Al1 counts that element's sites, in the structure's order.", "The formation energy is relative to hcp Sc (ferromagnetic in r²SCAN, unlike the real metal; the moments lower that metal by about 40 meV per Sc atom), fcc Au, fcc Al and diamond Ge.", "Our list of phases has no other structure of this formula, so none was compared."], "values": {"formation_energy_eV_per_atom": -0.435, "energy_above_hull_meV_per_atom": 0, "cohesive_energy_eV_per_atom": 4.13, "band_gap_eV": 0.0, "states_at_fermi_level_per_eV_per_atom": 0.21, "unenhanced_sommerfeld_coefficient_mJ_per_K2_per_mol_of_atoms": 0.5, "density_g_per_cm3": 5.45, "volume_Å3_per_atom": 18.86, "magnetic_order": "none", "formation_energy_with_spin_orbit_eV_per_atom": -0.454, "band_gap_with_spin_orbit_eV": 0.0, "states_at_fermi_level_with_spin_orbit_per_eV_per_atom": 0.22, "dimensions_of_bonding": 3, "is_polar": false, "nearest_neighbours_Å": {"Au–Al": 2.54, "Al–Ge": 2.56, "Sc–Ge": 2.87}, "neighbours": {"Sc": "6 Ge at 2.87 Å and 6 Al at 3.42 Å", "Au": "8 Al (6 at 2.54 and 2 at 2.58 Å) [cube]", "Al1": "3 Au at 2.54 Å, 1 Ge at 2.63 Å and 6 Al (3 at 2.92 and 3 at 2.98 Å)", "Al2": "3 Ge at 2.56 Å, 1 Au at 2.58 Å, 3 Al at 2.98 Å and 3 Sc at 3.42 Å", "Ge": "4 Al (3 at 2.56 and 1 at 2.63 Å) and 3 Sc at 2.87 Å"}, "shortest_distances_of_other_pairs_Å": {"Ge–Ge": 3.94}, "lowest_mixture_of_other_formulas": [{"formula": "ScAl3Ge3", "space_group": "R-3", "share_of_atoms": 0.438, "formation_energy_eV_per_atom": -0.28, "structure_is_by_analogy": true}, {"formula": "AuAl2", "space_group": "Fm-3m", "share_of_atoms": 0.375, "formation_energy_eV_per_atom": -0.483, "structure_is_from": "the Materials Project"}, {"formula": "ScAlGe", "space_group": "Cmcm", "share_of_atoms": 0.188, "formation_energy_eV_per_atom": -0.639, "structure_is_from": "the Materials Project"}], "energy_above_that_mixture_meV_per_atom": -12}, "structure": {"cell": {"a": 4.171, "c": 30.032}, "sites": [["Sc", "3a", 0, 0, 0], ["Au", "3b", 0, 0, 0.5], ["Al", "6c", 0, 0, 0.194], ["Al", "6c", 0, 0, 0.4141], ["Ge", "6c", 0, 0, 0.2815]], "relaxed_in": "r²SCAN", "before_relaxation": {"source": "a guess, made by putting other elements into another crystal's structure, and relaxing or resizing it with learned potentials", "space_group": "R-3m", "cell": {"a": 4.185, "c": 29.86}, "sites": [["Sc", "3a", 0, 0, 0], ["Au", "3b", 0, 0, 0.5], ["Al", "6c", 0, 0, 0.1939], ["Al", "6c", 0, 0, 0.4137], ["Ge", "6c", 0, 0, 0.282]]}}, "notes_on_the_results": {"notes": ["The relaxed crystal is itself among the listed phases, one built by analogy with a form of ErAuAl₄Ge₂.", "No lower state came from starting with parallel or opposed spins.", "Its electrons could fill whole bands, but these overlap the next by at least 1.25 eV."]}, "run_times": {"relaxation_and_ground_state": ["The learned potential PET-MAD, first guess at the structure, which DFT may not use (8 atoms): 14 s on 4 vCPUs (AMD EPYC).", "Our DFT code, r²SCAN single point, 6 runs (8 atoms): from 7 s (338 k-points, light settings) to 10 s (338 k-points, spin-polarised, light settings) on 4 vCPUs (AMD EPYC), summing to 54 s.", "Our DFT code, r²SCAN single point, 3 runs (16 atoms, spin-polarised, light settings): from 8 s (169 k-points) to 17 s (196 k-points) on 16 vCPUs (AMD EPYC), summing to 40 s.", "Our DFT code, r²SCAN relaxation (8 atoms, 338 k-points, 4 steps): 6 s on 16 vCPUs (AMD EPYC).", "Our DFT code, r²SCAN single point with band energies (8 atoms, 392 k-points, bands at 180 k-points): 9 s on 16 vCPUs (AMD EPYC).", "Our DFT code, r²SCAN single point with density of states (8 atoms, 121 k-points, 968-point k-mesh for the density of states): 13 s on 4 vCPUs (AMD EPYC).", "Our DFT code, r²SCAN+SOC single point with density of states (8 atoms, 121 k-points, 968-point k-mesh for the density of states): 12 s on 16 vCPUs (AMD EPYC).", "Together these used 23 vCPU-minutes."]}}